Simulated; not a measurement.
{"formula": "Ti5NbC6", "space_group": "C2/m", "property": "vacancy", "of": {"defect": "Ti vacancy", "site": ["Ti", "2a", 0, 0, 0], "charge": 0}, "method": {"name": "r²SCAN supercell, relaxed in a fixed cell", "program": "dft", "known_error": "In 25 pure metals the vacancy's energy was 0.3 eV from the measured one on average and up to 1.1 eV off; no alloy or metallic compound was checked, and of magnetic compounds only two oxides, whose O vacancies were 0.3 and 0.9 eV too high."}, "notes": ["It is in a supercell of 96 atoms that repeats every 10.7 Å.", "In the compound the chemical potential of Ti is at most its element's, and wherever it is lower, the vacancy costs less by as much.", "An element's sites are numbered in the order in which the structure lists them."], "values": {"formation_energy_with_its_atom_put_in_its_element_eV": 6.97, "the_same_with_no_atom_moved_eV": 8.87, "may_be_far_lower_in_a_larger_supercell": true, "element_as": "ω-Ti (space group P6/mmm, lower in r²SCAN than its usual form)", "change_of_net_moment_muB": 0.0}, "structure": {"cell": {"a": 5.335, "b": 9.239, "c": 5.334, "beta": 109.47}, "sites": [["Ti", "2a", 0, 0, 0], ["Ti", "4g", 0, 0.3326, 0], ["Ti", "4h", 0, 0.1665, 0.5], ["Nb", "2d", 0, 0.5, 0.5], ["C", "4i", 0.2479, 0, 0.7513], ["C", "8j", 0.2481, 0.1679, 0.2481]], "relaxed_in": "r²SCAN", "starting_structure": "a calculated one from the Alexandria database"}, "ground_state": {"method": "r²SCAN", "program": "dft", "energy_above_hull_meV_per_atom": 0, "magnetic_order": "none"}, "notes_on_the_results": {"notes": ["Of the sites that DFT relaxed, the cheapest is Ti1.", "Relaxing moves the nearest atoms: 6 C by 0.23 to 1.40 Å inwards. That counts only the distance from the site, and the whole move is up to 2.29 Å. The distances that shorten by 0.4 Å or more, to under 3.6 Å, are 4 C–C from 3.07 to 1.49 Å, 1 C–C from 4.33 to 1.52 Å, 2 C–Ti from 3.76 to 2.42 Å, 4 C–Ti from 4.86 to 2.85 Å, 4 C–Nb from 3.76 to 3.20 Å, 4 C–C from 3.07 to 2.56 Å and 2 more, which may include new bonds.", "One C lies 6.5 Å away, about as far as the supercell reaches, yet its bond to one Nb, which is 4.4 Å from the defect, goes from 2.19 to 2.06 Å. So the distortion may be that of the defect and its copies together, and a lone one's may differ. A learned potential (PET-OMat) gave DFT its first guesses. It also pushed the atoms around this vacancy to look for other minima, and the lowest that it reached in that way led DFT to a higher form. 12 further starting structures for DFT had two opposite C inside the vacancy as a dimer, which published calculations find lowest in rock-salt carbides of Ti, Zr, Hf and V, though not of Nb or Ta (Smirnova et al., arXiv:2310.04841). One of those gave the lowest form. In our tests on two such carbides, the dimer fell by 1.6 and 1.9 eV against the symmetric vacancy between supercells of 64 and 216 atoms. So a lone vacancy may cost less than it does here, and dimers in unlike supercells can't be compared closely. Also relaxed: Ti3 from a starting structure with a dimer, 0.12 eV higher (its largest move is C's 2.31 Å and its shortest new contact is C–C at 1.48 Å); Ti2 from a starting structure with a dimer, 0.13 eV higher (its largest move is C's 2.31 Å and its shortest new contact is C–C at 1.48 Å); Ti2 from a starting structure with a dimer, 0.17 eV higher (its largest move is C's 2.31 Å and its shortest new contact is C–C at 1.48 Å); Ti2 from a starting structure with a dimer, 0.19 eV higher; Ti3 from a starting structure with a dimer, 0.23 eV higher; Ti1 from a starting structure with a dimer, 0.28 eV higher; Ti2 from a starting structure with a dimer, 0.43 eV higher; Ti3 from a starting structure with a dimer, 0.47 eV higher; Ti3 from a starting structure with a dimer, 0.49 eV higher; Ti1 from a starting structure with a dimer, 0.51 eV higher; Ti3 from a pushed guess, 0.78 eV higher; Ti2 from a pushed guess, 0.79 eV higher; and 4 more. Part of that comparison is only on the relaxation's coarser k-points."]}, "run_times": {"this_property": ["The learned potential PET-OMat, relaxations of a supercell with a vacancy (95 atoms, 3 defect positions): 64 s on 16 vCPUs (AMD EPYC).", "r²SCAN relaxation in a fixed cell, 17 runs (3×3×3 k-mesh): from 33 s (95 atoms, 4 steps) to 3.4 min (95 atoms, 6 steps) on 16 vCPUs, summing to 27 min.", "r²SCAN relaxation in a fixed cell, 2 runs (95 atoms, 3×3×3 k-mesh): 6 s (4 steps) and 8 s (6 steps) on one H100 GPU.", "r²SCAN single point, 20 runs: from 4 s (12 atoms, 1,280 k-points) to 9 s (95 atoms, 160 k-points) on one H100 GPU, summing to 2.2 min.", "r²SCAN single point, 21 runs (95 atoms): from 29 s (3×3×3 k-mesh) to 3.5 min (160 k-points) on 16 vCPUs, summing to 36 min.", "r²SCAN single point, 3 runs: from 19 s (12 atoms, 216 k-points) to 2.5 min (95 atoms, 3×3×3 k-mesh) on 4 vCPUs (Intel Xeon 6975P-C), summing to 5.0 min.", "Together these used 17 vCPU-hours and 2.4 min of an H100.", "Its runs, timed or not, include those on the perfect crystal, but not any shared ones behind its element's energy."]}}